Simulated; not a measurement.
{"series": "surface segregation, as the face changes (dopant: N; crystal: Ge; cover: H)", "what_changes": "the face", "about": "These values are gathered from the members' own records, and the series may have further members that aren't given here. A pair of members is compared in the methods that have both. The methods disagree on it if two put it in opposite orders, each by more than any stated margin, and it's otherwise too close to tell if one is within that margin. Signs are counted likewise. A percentage is null where the mean size is within the margin. Agreement between methods doesn't show that they're right.", "quantities": [{"quantity": "the segregation energy from a deep layer to the lowest site in the outermost layer of the atoms that it replaces, with any cover left in place, in eV", "methods_and_checks": ["Plane-wave PAW DFT on slabs in the DFT code, with no zero-point terms. The structures were relaxed with r²SCAN+rVV10, and any other method is a single point on those. This sort of step missed our check against measurements. Against 6 measured segregation enthalpies on Si(001) and Ge(001), r²SCAN+rVV10 was off by 0.29 eV on average (53% of their mean size), and too low in 4. On the same structures the error was 0.30 eV (53%) in HSE06-D3(BJ), 0.26 eV (47%) in rev-vdW-DF2, 0.28 eV (51%) in RPBE. Of 9 differences over 0.3 eV between those cases, r²SCAN+rVV10 had the right sign in 8, and was off by 0.39 eV (72%) on average. The references are all one laboratory's, from growth that may not have reached equilibrium, and no compound was checked. RPBE has no dispersion term, so can put a state that dispersion binds, as it does a large adsorbed molecule, far too high. The methods' agreement is therefore also counted without it. "], "members": [{"member": "(001)-2×1, in a cell of four dimers", "note": "Its own record lists a doubt. On a finer k-mesh, r²SCAN+rVV10 gives -1.36 eV.", "r²SCAN+rVV10": -1.48, "HSE06-D3(BJ)": -1.59, "rev-vdW-DF2": -1.39, "RPBE": -1.43}, {"member": "(110)", "note": "The program warned of one of its states in HSE06-D3(BJ).", "r²SCAN+rVV10": -1.54, "HSE06-D3(BJ)": -1.73, "rev-vdW-DF2": -1.29, "RPBE": -1.32}, {"member": "(111)", "r²SCAN+rVV10": -1.35, "HSE06-D3(BJ)": -1.5, "rev-vdW-DF2": -1.27, "RPBE": -1.39}], "agreement": {"margin": 0.03, "all methods but RPBE": {"on_each_member's_sign": {"agree": 3, "disagree": 0}, "on_each_pair's_order": {"agree": 1, "disagree": 1, "too_close_to_tell": 1}}, "all methods": {"on_each_member's_sign": {"agree": 3, "disagree": 0}, "on_each_pair's_order": {"agree": 1, "disagree": 2}}, "HSE06-D3(BJ) against r²SCAN+rVV10": {"on_each_member's_sign": {"agree": 3, "disagree": 0}, "on_each_pair's_order": {"agree": 3, "disagree": 0}, "mean_difference": -0.15, "mean_absolute_difference_as_percent_of_the_mean_size": 10.3, "mean_absolute_difference_in_changes_between_members_as_percent_of_their_mean_size": 42.1}, "rev-vdW-DF2 against r²SCAN+rVV10": {"on_each_member's_sign": {"agree": 3, "disagree": 0}, "on_each_pair's_order": {"agree": 1, "disagree": 1, "too_close_to_tell": 1}, "mean_difference": 0.14, "mean_absolute_difference_as_percent_of_the_mean_size": 9.6, "mean_absolute_difference_in_changes_between_members_as_percent_of_their_mean_size": 89.5}, "RPBE against r²SCAN+rVV10": {"on_each_member's_sign": {"agree": 3, "disagree": 0}, "on_each_pair's_order": {"agree": 1, "disagree": 2}, "mean_difference": 0.0767, "mean_absolute_difference_as_percent_of_the_mean_size": 7.1, "mean_absolute_difference_in_changes_between_members_as_percent_of_their_mean_size": 136.8}}}, {"quantity": "the segregation energy from a deep layer to the lowest site in the second outermost layer of the atoms that it replaces, with any cover left in place, in eV", "methods_and_checks": ["Plane-wave PAW DFT on slabs in the DFT code, with no zero-point terms. The structures were relaxed with r²SCAN+rVV10, and any other method is a single point on those. This sort of step missed our check against measurements. Against 6 measured segregation enthalpies on Si(001) and Ge(001), r²SCAN+rVV10 was off by 0.29 eV on average (53% of their mean size), and too low in 4. On the same structures the error was 0.30 eV (53%) in HSE06-D3(BJ), 0.26 eV (47%) in rev-vdW-DF2, 0.28 eV (51%) in RPBE. Of 9 differences over 0.3 eV between those cases, r²SCAN+rVV10 had the right sign in 8, and was off by 0.39 eV (72%) on average. The references are all one laboratory's, from growth that may not have reached equilibrium, and no compound was checked. RPBE has no dispersion term, so can put a state that dispersion binds, as it does a large adsorbed molecule, far too high. The methods' agreement is therefore also counted without it. "], "members": [{"member": "(001)-2×1, in a cell of four dimers", "note": "Its own record lists a doubt. On a finer k-mesh, r²SCAN+rVV10 gives -0.73 eV. The program warned of one of its states in rev-vdW-DF2.", "r²SCAN+rVV10": -0.77, "HSE06-D3(BJ)": -0.96, "rev-vdW-DF2": -0.53, "RPBE": -0.57}, {"member": "(110)", "note": "The program warned of one of its states in HSE06-D3(BJ).", "r²SCAN+rVV10": -0.41, "HSE06-D3(BJ)": -0.47, "rev-vdW-DF2": -0.3, "RPBE": -0.25}, {"member": "(111)", "r²SCAN+rVV10": -0.59, "HSE06-D3(BJ)": -0.69, "rev-vdW-DF2": -0.5, "RPBE": -0.45}], "agreement": {"margin": 0.03, "all methods but RPBE": {"on_each_member's_sign": {"agree": 3, "disagree": 0}, "on_each_pair's_order": {"agree": 2, "disagree": 0, "too_close_to_tell": 1}}, "all methods": {"on_each_member's_sign": {"agree": 3, "disagree": 0}, "on_each_pair's_order": {"agree": 2, "disagree": 0, "too_close_to_tell": 1}}, "HSE06-D3(BJ) against r²SCAN+rVV10": {"on_each_member's_sign": {"agree": 3, "disagree": 0}, "on_each_pair's_order": {"agree": 3, "disagree": 0}, "mean_difference": -0.117, "mean_absolute_difference_as_percent_of_the_mean_size": 19.8, "mean_absolute_difference_in_changes_between_members_as_percent_of_their_mean_size": 36.1}, "rev-vdW-DF2 against r²SCAN+rVV10": {"on_each_member's_sign": {"agree": 3, "disagree": 0}, "on_each_pair's_order": {"agree": 2, "disagree": 0, "too_close_to_tell": 1}, "mean_difference": 0.147, "mean_absolute_difference_as_percent_of_the_mean_size": 24.9, "mean_absolute_difference_in_changes_between_members_as_percent_of_their_mean_size": 41.7}, "RPBE against r²SCAN+rVV10": {"on_each_member's_sign": {"agree": 3, "disagree": 0}, "on_each_pair's_order": {"agree": 3, "disagree": 0}, "mean_difference": 0.167, "mean_absolute_difference_as_percent_of_the_mean_size": 28.2, "mean_absolute_difference_in_changes_between_members_as_percent_of_their_mean_size": 16.7}}}, {"quantity": "the segregation energy from a deep layer to a bare top site, whose covering atom goes to the gas as half a molecule, in eV", "methods_and_checks": ["Plane-wave PAW DFT on slabs in the DFT code, with no zero-point terms. The structures were relaxed with r²SCAN+rVV10, and any other method is a single point on those. This sort of step missed our check against measurements. Against 6 measured segregation enthalpies on Si(001) and Ge(001), r²SCAN+rVV10 was off by 0.29 eV on average (53% of their mean size), and too low in 4. On the same structures the error was 0.30 eV (53%) in HSE06-D3(BJ), 0.26 eV (47%) in rev-vdW-DF2, 0.28 eV (51%) in RPBE. Of 9 differences over 0.3 eV between those cases, r²SCAN+rVV10 had the right sign in 8, and was off by 0.39 eV (72%) on average. The references are all one laboratory's, from growth that may not have reached equilibrium, and no compound was checked. RPBE has no dispersion term, so can put a state that dispersion binds, as it does a large adsorbed molecule, far too high. The methods' agreement is therefore also counted without it. "], "members": [{"member": "(001)-2×1, in a cell of four dimers", "note": "Its own record lists a doubt. On a finer k-mesh, r²SCAN+rVV10 gives -1.16 eV.", "r²SCAN+rVV10": -1.2, "HSE06-D3(BJ)": -1.37, "rev-vdW-DF2": -1.0, "RPBE": -1.17}, {"member": "(110)", "r²SCAN+rVV10": -1.64, "HSE06-D3(BJ)": -1.84, "rev-vdW-DF2": -1.4, "RPBE": -1.58}, {"member": "(111)", "r²SCAN+rVV10": -0.8, "HSE06-D3(BJ)": -0.97, "rev-vdW-DF2": -0.77, "RPBE": -1.02}], "agreement": {"margin": 0.03, "all methods but RPBE": {"on_each_member's_sign": {"agree": 3, "disagree": 0}, "on_each_pair's_order": {"agree": 3, "disagree": 0}}, "all methods": {"on_each_member's_sign": {"agree": 3, "disagree": 0}, "on_each_pair's_order": {"agree": 3, "disagree": 0}}, "HSE06-D3(BJ) against r²SCAN+rVV10": {"on_each_member's_sign": {"agree": 3, "disagree": 0}, "on_each_pair's_order": {"agree": 3, "disagree": 0}, "mean_difference": -0.18, "mean_absolute_difference_as_percent_of_the_mean_size": 14.8, "mean_absolute_difference_in_changes_between_members_as_percent_of_their_mean_size": 3.6}, "rev-vdW-DF2 against r²SCAN+rVV10": {"on_each_member's_sign": {"agree": 3, "disagree": 0}, "on_each_pair's_order": {"agree": 3, "disagree": 0}, "mean_difference": 0.157, "mean_absolute_difference_as_percent_of_the_mean_size": 12.9, "mean_absolute_difference_in_changes_between_members_as_percent_of_their_mean_size": 25.0}, "RPBE against r²SCAN+rVV10": {"on_each_member's_sign": {"agree": 3, "disagree": 0}, "on_each_pair's_order": {"agree": 3, "disagree": 0}, "mean_difference": -0.0433, "mean_absolute_difference_as_percent_of_the_mean_size": 8.5, "mean_absolute_difference_in_changes_between_members_as_percent_of_their_mean_size": 33.3}}}]}